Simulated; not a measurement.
{"formula": "MgNiF5", "space_group": "C2/c", "property": "electronic permittivity and Born charges", "method": {"name": "HSE06 perturbation theory, with the ions held, on the structure from r²SCAN+U (U = 2.4 eV on Ni), in its magnetic order", "program": "dft", "known_error": "In our tests of HSE06 on 15 magnetic insulators, beside four in which it gave no value or didn't finish, the electronic permittivity was typically 6% from the measured one, and no crystal's mean error was much over 10%, except in two compounds of Eu, whose values were 20 and 51% too high."}, "notes": ["The indices and the reflectance, at normal incidence, hold well below the gap and above the vibrations, and the polarisability is by Clausius and Mossotti's relation. A single permittivity is a mean over directions, and the single index and the reflectance follow from the mean electronic permittivity. The principal indices are listed lowest first, and the birefringence is their spread.", "Tensors have x along a and y in the plane of a and b, and a Born tensor is that of the atom at its site's listed position, with a row for each direction of the field. An element's sites are numbered in the structure's order.", "The structure's stability wasn't tested in HSE06.", "The remaining notes are on the crystal's structure and ground state.", "In our tests on five chlorides and bromides, the gap in r²SCAN with a U was up to 1.5 eV too narrow. We have tested no fluoride, whose gap may be several eV too narrow.", "r²SCAN+U can choose the wrong magnetic order, or give one to a crystal that really has none."], "caution": "Some of these results are doubtful; see the notes after them.", "structure": {"cell": {"a": 8.341, "b": 5.854, "c": 7.425, "beta": 117.35}, "sites": [["Mg", "4e", 0, 0.466, 0.25], ["Ni", "4a", 0, 0, 0], ["F", "4e", 0, 0.122, 0.25], ["F", "8f", 0.0264, 0.3012, 0.9585], ["F", "8f", 0.2389, 0.0382, 0.6348]], "relaxed_in": "r²SCAN+U (U = 2.4 eV on Ni)", "starting_structure": "a calculated one from the Materials Project"}, "values": {"electronic_permittivity": 2.43, "refractive_index": 1.56, "principal_refractive_indices": [1.513, 1.571, 1.589], "birefringence": 0.076, "reflectance_below_the_gap": 0.048, "electronic_polarisability_Å3_per_formula_unit": 6.19, "electronic_permittivity_tensor": [[2.42, 0, 0.08], [0, 2.52, 0], [0.08, 0, 2.33]], "born_charges_e": [{"site": "Mg", "mean": 2.45, "tensor": [[2.57, 0, 0.13], [0, 2.56, 0], [0.27, 0, 2.21]]}, {"site": "Ni", "mean": 2.63, "tensor": [[2.63, -0.13, 0.03], [0.02, 2.62, 0], [0.03, 0.22, 2.64]]}, {"site": "F1", "mean": -1.07, "tensor": [[-0.8, 0, 0.51], [0, -0.9, 0], [0.5, 0, -1.51]]}, {"site": "F2", "mean": -1.02, "tensor": [[-0.6, -0.22, 0.18], [-0.17, -1.64, 0.25], [0.17, 0.2, -0.83]]}, {"site": "F3", "mean": -0.98, "tensor": [[-1.6, -0.1, -0.52], [-0.09, -0.51, -0.03], [-0.57, -0.02, -0.84]]}]}, "ground_state": {"method": "r²SCAN+U", "program": "dft", "energy_above_hull_meV_per_atom": 43, "magnetic_order": "antiferromagnetic"}, "notes_on_the_results": {"notes": ["Where the gap without exact exchange is narrow or closed, as it is here, HSE06's electronic permittivity can be far off."]}, "run_times": {"this_property": ["HSE06 single point (14 atoms, 32 k-points, spin-polarised): 8.0 min on 16 vCPUs (Intel Xeon).", "HSE06 DFPT permittivity and Born charges with their ground state (14 atoms, 32 k-points, further k-points of its own for the field's response, spin-polarised): 11 min on 16 vCPUs (Intel Xeon).", "Together these used 5.1 vCPU-hours."]}}